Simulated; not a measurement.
{"formula": "Sc4PS3", "space_group": "I4/mmm", "property": "electric field gradients and quadrupole couplings", "method": {"name": "r²SCAN", "program": "dft", "known_error": "In our tests on 74 crystals, 83 quadrupole couplings of various elements lay typically 10% from the measured ones, and within 25% four times in five, though small ones can be far off."}, "notes": ["The gradients are for atoms at rest. Vzz is the tensor's principal value of largest size. A coupling is the size of eQVzz/h, for the isotope's tabulated quadrupole moment Q (Stone, IAEA, INDC(NDS)-0833, 2021). A site's number counts its element's sites in the structure's order."], "caution": "Some of these results are doubtful; see the notes after them.", "structure": {"cell": {"a": 5.234, "c": 10.498}, "sites": [["Sc", "4c", 0, 0.5, 0], ["Sc", "4e", 0, 0, 0.2419], ["P", "2a", 0, 0, 0], ["S", "2b", 0, 0, 0.5], ["S", "4d", 0, 0.5, 0.25]], "relaxed_in": "r²SCAN", "starting_structure": "a calculated one from the Alexandria database"}, "values": {"sites": {"Sc1": {"Vzz_1e21_V_per_m2": -3.03, "asymmetry": 0.07, "Vzz_axis": "at right angles to c (towards a neighbouring P)", "isotope": "45Sc", "quadrupole_coupling_size_MHz": 16.1, "highest_NQR_line_MHz": 3.46}, "Sc2": {"Vzz_1e21_V_per_m2": -1.37, "asymmetry": 0.0, "Vzz_axis": "along c (along its bonds to P and S)", "isotope": "45Sc", "quadrupole_coupling_size_MHz": 7.26, "highest_NQR_line_MHz": 1.56}, "P": {"Vzz_1e21_V_per_m2": -1.32, "asymmetry": 0.0}, "S1": {"Vzz_1e21_V_per_m2": 1.23, "asymmetry": 0.0, "isotope": "33S", "quadrupole_coupling_size_MHz": 2.06, "highest_NQR_line_MHz": 1.03}, "S2": {"Vzz_1e21_V_per_m2": -0.12, "asymmetry": 0.0, "isotope": "33S", "quadrupole_coupling_size_MHz": 0.207, "highest_NQR_line_MHz": 0.104}}}, "ground_state": {"method": "r²SCAN", "program": "dft", "energy_above_hull_meV_per_atom": 0, "magnetic_order": "none"}, "notes_on_the_results": {"notes": ["At P, S1 and S2, a coarser mesh of k-points may change the gradient by up to a quarter, or by 0.04 × 10²¹ V/m² where it is small."]}, "run_times": {"this_property": ["r²SCAN single point with electric field gradients (8 atoms, 3,200 k-points): 9 s on 16 vCPUs (AMD EPYC).", "r²SCAN single point with electric field gradients (8 atoms, 1,600 k-points): 19 s on 4 vCPUs (AMD EPYC).", "Together these used 3.7 vCPU-minutes."]}}